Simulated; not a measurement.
{"formula": "CdIrTeO6", "space_group": "P-31c", "property": "band gap", "method": {"name": "HSE06, without phonons or spin–orbit coupling", "program": "The DFT code (and the DFT code for the ground state's spin–orbit coupling)", "known_error": "In our one test on a magnet of a 4d or 5d metal HSE06's gap was about 2 eV wider than the measured one, and in 44 magnetic insulators of 3d metals it missed by 0.7 eV on average."}, "notes": ["The least direct gap is taken within one spin.", "HSE06's band edges were sought on its k-mesh, at points where the ground state's bands lie at or near their edges, and where its own levels pointed to a narrower gap. So a place that symmetry doesn't fix is usually taken from those bands, and is only rough.", "HSE06 with spin–orbit coupling isn't set up here for magnets.", "Spin–orbit coupling, which is left out, may change this gap.", "An atomic sphere holds only a third to three quarters of a 4d or 5d ion's spin.", "Coordinates of k are in the reciprocal axes of the conventional cell.", "The remaining notes are on the crystal's structure and ground state.", "The ground state's two gaps alone don't show whether spin–orbit coupling has inverted the bands.", "The magnetic orders were compared without spin–orbit coupling, which is strong on Ir, and can change which is lowest.", "r²SCAN can choose the wrong magnetic order, or give one to a crystal that really has none."], "caution": "Some of these results are doubtful; see the notes after them.", "values": {"band_gap_eV": 1.48, "gap_type": "indirect", "valence_top_at": "L", "conduction_bottom_at": "near k = (0.21, 0.2, 0.17)", "least_direct_gap_eV": 1.54, "least_direct_gap_at": "near k = (0.25, 0.24, 0.26)", "band_gap_with_spin_orbit_eV": null, "sizes_of_the_largest_moments_within_atomic_spheres_μB": {"Ir": 0.49, "O": 0.12}}, "structure": {"cell": {"a": 5.231, "c": 9.546}, "sites": [["Cd", "2b", 0, 0, 0], ["Ir", "2c", "1/3", "2/3", 0.25], ["Te", "2d", "2/3", "1/3", 0.25], ["O", "12i", 0.0057, 0.3658, 0.6395]], "relaxed_in": "r²SCAN", "starting_structure": "a calculated one from the Alexandria database"}, "ground_state": {"method": "r²SCAN", "program": "The DFT code, and the DFT code for spin–orbit coupling, in r²SCAN's locally collinear form", "energy_above_hull_meV_per_atom": 37, "band_gap_eV": 0.19, "band_gap_with_spin_orbit_eV": 0.31, "magnetic_order": "ferromagnetic"}, "notes_on_the_results": {"notes": ["Both edges belong to the minority spin.", "HSE06 can hold up moments and open a false gap in a compound of a 4d or 5d metal that is really a metal, as many ruthenates and molybdates are.", "The remaining notes are on the crystal's structure and ground state.", "A distortion to a lower symmetry strains the crystal by up to 1.0% and shifts atoms by up to 0.05 Å, which is averaged out in the structure that is given.", "Spin–orbit coupling takes the ground state's largest spin moment from 0.45 to 0.29 μB.", "The two runs' gaps are 0.31 eV with the coupling and 0.21 eV without it. The gap with the coupling is given as it stands, so its difference from the ground state's own gap includes the change of PAW data. The spins' common axis was held where it started, and another may be lower in energy.", "With spin–orbit coupling, Ir's spin density can point many ways within each atom, and r²SCAN has no unique form for that. The run with it takes the locally collinear form, which follows the spin's direction at each point. The gap and Ir's spin can depend strongly on that choice, and on the code. The projected form, which is the DFT code's default and takes only the spin along one axis, tends to give narrower gaps, and the multicollinear form wider ones. None is known to be the most accurate."]}, "run_times": {"this_property": ["HSE06 single point with band energies, 2 runs (18 atoms, 32 k-points, spin-polarised): 1.7 min (bands at 8 k-points) and 2.5 min (bands at 16 k-points) on 16 vCPUs (Intel Xeon)."]}}